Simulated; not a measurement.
{"material": "amorphous In₆₃Sn₃₇ oxide", "nominal_atomic_percent": {"In": 23.46, "O": 62.76, "Sn": 13.78}, "how_its_cells_were_made": "The learned potential PET-MAD-S 1.6 cooled 6 melts of about 102 atoms (starting temperature 3400 to 4000 K) at 75 to 89 K/ps, with its pressure corrected to DFT's, to 45% of their starting temperature, and then to 300 K in a few ps. VASP, in r²SCAN+rVV10 without spin, then relaxed each glass's atoms and volume at 0 K. Springs kept the hot anions from pairing. So fast a quench leaves more disorder than a real glass has, and the composition may really crystallise or unmix.", "cells": 6, "density": {"method": "The volume that VASP's r²SCAN+rVV10 gave after the learned potential's quench.", "known_error": "It was 4% from the measured density (root mean square) in 45 oxide glasses and dense films.", "g_per_cm3": 6.77}, "thermal_conductivity": {"method": "Calculated by the harmonic theory of Allen and Feldman, in r²SCAN+rVV10 without spin, by our plane-wave PAW DFT code. That relaxed each cell's atoms again at its volume, to 0.003 eV/Å, and found its force constants by perturbation theory, at 500 eV and Γ. They were interpolated to 4×4×4 wavevectors, with the long-ranged forces of the Born charges. A mode's diffusivity sums its couplings to the others by the heat flux, and we gave that sum's delta function a Gaussian's standard deviation of 0.98 to 1 meV, which is four spacings of the lower half of the modes. The modes have Bose–Einstein statistics, and the structure is frozen at every temperature. Anharmonicity, the long free paths of sound waves, any electrons' heat and a film's interfaces are left out.", "known_error": "It usually reads low, and it failed its check on films. For about 55 bulk oxide glasses at room temperature, it gave a median 0.8 of the measured value, and 0.65 to 1.1 for eight in ten. About a quarter of those were measured as diffusivities, which we multiplied by our own heat capacities. For 19 oxide and nitride films the median was 0.8 too, but that range was 0.5 to 1.6, and it predicted the changes between one laboratory's films no better than assuming none. In–Zn and In–Ga–Zn oxides read 0.45 to 0.75, and no oxide of Hf or Zr could be checked. Other temperatures are nearly unchecked, and the cold values can be much lower still, as Si₃N₄'s was at 100 K.", "numerical_tests": "In tests on three to fourteen oxide cells each, other k-points, a higher cutoff or HSE06 moved the value at 300 K by under 2%. Twice the atoms moved Al₂O₃'s by 2%, and SiO₂'s by −1 ± 8%. VASP's force constants, with our own sum, agreed within 3% in two cells.", "at_300_k_w_per_m_k": 0.796, "its_standard_error_over_the_cells": 0.02, "by_cell_at_300_k_w_per_m_k": {"1": 0.853, "2": 0.798, "3": 0.77, "4": 0.853, "5": 0.744, "6": 0.76}, "thermal_diffusivity_at_300_k_mm2_per_s": 0.323, "by_temperature_w_per_m_k": {"100 K": 0.441, "150 K": 0.582, "200 K": 0.681, "250 K": 0.749, "300 K": 0.796, "400 K": 0.854, "500 K": 0.885, "600 K": 0.903}}, "minimum_thermal_conductivity": {"method": "Cahill and Pohl's formula, for comparison, with the speeds of sound from Voigt's averages of VASP's r²SCAN+rVV10 elastic constants. For those a learned potential proposed how the ions follow a strain.", "known_error": "For about 75 oxides and nitrides, the value at 300 K was a median 1.0 times the measured one, and 0.7 to 1.6 for eight in ten. Such cells' Young's moduli average about a fifth under the measured ones, so the speeds are probably a tenth low.", "longitudinal_and_transverse_speeds_km_per_s": [5.09, 2.57], "at_300_k_w_per_m_k": 0.92, "at_high_temperature_w_per_m_k": 1.0}, "thermodynamics": {"method": "Our harmonic sums over the same r²SCAN+rVV10 modes of our DFT code, at constant volume.", "known_error": "They weren't checked against measurements. They leave out anharmonicity, expansion, the glass transition and the configurational entropy.", "heat_capacity_j_per_g_k": {"100 K": 0.161, "150 K": 0.235, "200 K": 0.292, "250 K": 0.334, "300 K": 0.364, "400 K": 0.402, "500 K": 0.423, "600 K": 0.435}, "vibrational_entropy_at_300_k_j_per_k_and_mole_of_atoms": 21.4, "zero_point_energy_mev_per_atom": 63.5}, "vibrations": {"method": "Our sums over the same harmonic r²SCAN+rVV10 modes and Allen–Feldman diffusivities of our DFT code, with the cells pooled. A participation ratio is 1 where all atoms share a mode's energy equally.", "known_error": "They weren't checked against measurements. In four cells of various glasses, VASP's wavenumbers agreed within about 5 cm⁻¹ (root mean square). So small a cell describes the lowest band poorly, and overstates a localised mode's participation ratio.", "columns": ["per cent of the modes", "their mean diffusivity in mm²/s", "per cent of the conductivity at 300 K", "their mean participation ratio at Γ", "per cent of the infrared intensity at Γ, by the Born charges of every cell"], "by_wavenumber_per_cm": {"0 to 50": [1.8, 0.849, 6.1, 0.15, 0.3], "50 to 100": [9.0, 0.475, 16.7, 0.26, 1.4], "100 to 150": [11.5, 0.428, 18.9, 0.31, 2.2], "150 to 200": [9.9, 0.388, 14.5, 0.36, 4.8], "200 to 250": [8.9, 0.28, 9.0, 0.38, 6.7], "250 to 300": [7.5, 0.216, 5.6, 0.35, 7.7], "300 to 350": [6.5, 0.217, 4.6, 0.28, 10.1], "350 to 400": [5.7, 0.229, 4.0, 0.25, 12.4], "400 to 450": [6.4, 0.271, 4.9, 0.26, 15.8], "450 to 500": [6.5, 0.3, 5.1, 0.28, 13.0], "500 to 550": [6.4, 0.263, 4.1, 0.26, 7.9], "550 to 600": [6.1, 0.221, 3.0, 0.24, 6.5], "600 to 650": [5.5, 0.18, 1.9, 0.19, 4.8], "650 to 700": [4.3, 0.143, 1.1, 0.13, 3.6], "700 to 750": [2.8, 0.072, 0.3, 0.07, 1.9], "750 to 800": [1.1, 0.029, 0.0, 0.03, 0.9], "800 to 850": [0.1, 0.006, 0.0, 0.01, 0.1]}}, "dielectric_response": {"method": "Perturbation theory in r²SCAN+rVV10 by our DFT code, on a shifted 2×2×2 mesh, with the ions' part from the harmonic modes at Γ. One soft mode can dominate that part in a cell, so these are medians over every cell.", "known_error": "These weren't themselves checked against measurements. In 356 oxide cells both constants were a median 2% above those of a method in VASP, whose static constant erred by about 25% against measured oxides. That one was 1.6 to 1.8 times too high for five of nine films with much La or Zr, and only 0.4 to 0.6 of the four highest measured constants, those of Nb₂O₅, SrTa₂O₆, LaLuO₃ and a bismuth borate.", "electronic_dielectric_constant": 4.42, "static_dielectric_constant": 15.9, "mean_born_charges_e": {"In": 3.31, "O": -2.12, "Sn": 4.01}}, "run_times": ["r²SCAN+rVV10 relaxation, perturbation theory with a field and Allen–Feldman sums in our DFT code, 6 runs (102 atoms): 716 to 1,044 s each on 16 vCPUs (AMD EPYC)."]}